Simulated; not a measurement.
{"property": "how strain changes a hop's barrier", "host": "zinc-blende ZnSe", "formula": "ZnSe", "defect": "an interstitial Sn", "symbol": "Sn_i", "method": "Plane-wave PAW DFT, in a supercell of 256 sites with one k-point away from Γ, Gaussian smearing of 0.01 eV and no symmetry, at 0 K and without vibrations, dispersion or spin–orbit coupling. The starts are the lowest form and the highest saddle of the lowest path for long-range travel that a search with elastic bands had found in r²SCAN, without strain and with an older build. r²SCAN relaxed the atoms to 0.005 eV/Å without strain, and to 0.01 at each strain of the series. The saddle, to twice those forces, came from a minimum-mode search that tested its curvature and order once but not its ends, and was mostly followed by relaxations across that mode and our own Newton steps along it. HSE06 and PBEsol each moved the atoms again, without strain. Each method has its own lattice and elastic constants, and its cutoff's middle is 450 eV in r²SCAN, 390 eV in HSE06 and 390 eV in PBEsol. Each relaxed cell was searched for lower electronic states. A strained one starts from the unstrained structure and magnetic order, so another form may come lower under strain. Dipoles come from the stress less the perfect supercell's, averaged over the defect's own symmetry.", "known_error": "This kind missed its check against measurements. The main methods missed five measured migration volumes, all small, by 93% of their mean size on average. Only one was in a host with a gap, germanium, where r²SCAN has the right sign but over twice the size. No saddle's anisotropy was checked. A migration volume can depend on the supercell's size, mostly in oxides and Ge. In r²SCAN a larger supercell changed 13 of 77 migration volumes by over 10% and 0.5 Å³, with a median of 19% among those. Ten of them were among the 32 in oxides, and two among the five in Ge.", "definitions": "Strain and stress are positive in tension. The conventional cell's a lies along x and its b in the plane of x and y, and tensors are listed as xx, yy, zz, yz, xz and xy. The elastic dipole is minus the formation energy's slope in the strain, with the atoms' chemical potentials fixed. The relaxation volume is that energy's slope in the pressure, where 1 Å³ is 6.24 meV/GPa. It's the crystal's change of volume at a fixed number of sites. An atom's listed neighbours are only its nearest, and may leave out bonds that are over about a tenth longer. The barrier is the saddle's energy over the lowest form's, which needn't lie beside it, and leaves out the defect's formation. The migration dipole is the saddle's less the mean over the lowest form's orientations, and a positive migration volume means that pressure raises the barrier. Under biaxial strain the crystal is a film on the named plane with a free face, and under uniaxial stress a bar along the named direction with free sides, both by linear elasticity. Slopes are for the printed orientation under each equivalent plane or direction. The series takes at each sign the one that lowers the energy most, as if the defect could turn, and does so for the form and the saddle separately, so it gives the easiest copy of this hop, which needn't be enough for long-range travel. The barrier's slopes hold only while a strain splits the lowest form's orientations by less than kT.", "notes": ["Another saddle on the path lay within 0.15 eV of this one, and could become the highest under strain.", "This charge needn't be the stable one at a given Fermi level."], "host_crystal": {"space_group": "F-43m", "a_b_c_Å": {"r²SCAN": [5.667, 5.667, 5.667], "HSE06": [5.701, 5.701, 5.701], "PBEsol": [5.634, 5.634, 5.634]}, "volume_per_atom_Å3": {"r²SCAN": 22.74, "HSE06": 23.16, "PBEsol": 22.35}, "bulk_modulus_GPa": {"r²SCAN": 65, "HSE06": 62, "PBEsol": 65}, "elastic_constants_in_r²SCAN_GPa": {"C11": 90, "C12": 53, "C44": 41}, "band_gap_eV": {"r²SCAN": 1.88, "HSE06": 2.34, "PBEsol": 1.24}, "gap_under_pressure_meV_per_GPa": {"r²SCAN": 65.6, "HSE06": 72.1, "PBEsol": 60.9}}, "lowest_form": {"charge": 0, "net_spin_μB": 0, "structure_in_r²SCAN": {"point_group_within_0.04_Å": "3m", "in_words": "One Sn lies between the sites, with 1 Zn at 2.45 Å and 3 Se at 2.83 Å. One Zn has 1 Se at 2.27 Å and 1 Sn at 2.45 Å, and lies 1.09 Å from a site of Zn, which in the perfect crystal has 4 neighbours at a mean 2.45 Å. The host's other largest moves are Se by 0.90 Å, Se by 0.52 Å, Se by 0.52 Å and Se by 0.52 Å.", "nearest_atoms_Å": ["Zn -0.71 -0.71 0.71", "Sn 0.71 0.71 -0.71", "Se -2.01 -2.02 2.02", "Se 1.64 1.64 1.80", "Se 1.64 -1.80 -1.64", "Se -1.80 1.64 -1.64"]}, "Bader_charges_and_volumes_in_r²SCAN": "Sn +0.60 e and 24.2 Å³; Zn +0.29 e and 23.3 Å³; the perfect host's Se -0.84 e and 30.9 Å³; the perfect host's Zn +0.84 e and 14.6 Å³", "elastic_dipole_eV": {"r²SCAN": [17.4, 17.4, 17.4, -1.7, -1.7, 1.7], "HSE06": [16.6, 16.6, 16.6, -1.6, -1.6, 1.6], "PBEsol": [16.2, 16.2, 16.2, -1.4, -1.4, 1.4]}, "relaxation_volume_Å3": {"r²SCAN": 42.6, "HSE06": 42.8, "PBEsol": 39.8}}, "saddle": {"charge": 0, "net_spin_μB": 0, "structure_in_r²SCAN": {"point_group_within_0.04_Å": "m", "in_words": "One Sn has 1 Zn at 2.58 Å and 3 Se at 2.83 to 2.96 Å, and lies 0.73 Å from a site of Zn, which in the perfect crystal has 4 neighbours at a mean 2.45 Å. One Zn lies between the sites, with 3 Zn at 2.57 to 2.64 Å, 1 Sn at 2.58 Å and 4 Se at 2.73 to 3.01 Å. The host's other largest moves are Se by 0.69 Å and Se by 0.69 Å.", "nearest_atoms_Å": ["Sn -0.87 -0.87 0.40", "Zn 0.87 0.87 -0.40", "Zn 2.21 2.22 1.33", "Zn 2.29 -0.77 -1.91", "Zn -0.77 2.29 -1.90", "Se 3.60 0.76 -0.33", "Se 0.76 3.60 -0.33", "Se -2.53 1.17 -0.67", "Se 1.17 -2.53 -0.67", "Se 0.77 0.77 -3.26", "Se -2.16 -2.16 2.72", "Se 0.73 0.74 2.61"]}, "Bader_charges_and_volumes_in_r²SCAN": "Sn +0.76 e and 26.2 Å³; Zn +0.20 e and 16.0 Å³", "elastic_dipole_eV": {"r²SCAN": [14.4, 14.4, 16.4, -0.9, -0.9, -3.5], "HSE06": [14.0, 14.0, 16.1, -0.8, -0.8, -3.2], "PBEsol": [13.6, 13.6, 15.4, -1.4, -1.4, -3.2]}, "relaxation_volume_Å3": {"r²SCAN": 37.0, "HSE06": 37.9, "PBEsol": 35.0}}, "hop": {"largest_moves_between_its_ends": "Sn by (-1.6, 0.0, -1.6) Å and Zn by (1.2, 0.0, 1.1) Å", "barrier_eV": {"r²SCAN": 0.45, "HSE06": 0.58, "PBEsol": 0.24}, "migration_dipole_eV": {"r²SCAN": [-3.0, -3.0, -1.0, -0.9, -0.9, -3.5], "HSE06": [-2.6, -2.6, -0.5, -0.8, -0.8, -3.2], "PBEsol": [-2.6, -2.6, -0.8, -1.4, -1.4, -3.2]}, "migration_volume_Å3": {"r²SCAN": -5.7, "HSE06": -4.9, "PBEsol": -4.8}, "slopes_of_the_barrier": {"meV_per_%_of_biaxial_strain": {"(0 0 1)": {"r²SCAN": 48, "HSE06": 46, "PBEsol": 42}, "(0 1 0), (1 0 0)": {"r²SCAN": 5, "HSE06": 1, "PBEsol": 3}}, "meV_per_%_of_strain_under_uniaxial_stress": {"[1 1 0]": {"r²SCAN": 59, "HSE06": 54, "PBEsol": 52}, "[1 -1 0]": {"r²SCAN": -11, "HSE06": -9, "PBEsol": -10}, "[1 0 -1], [0 1 -1]": {"r²SCAN": -7, "HSE06": -8, "PBEsol": -12}, "[0 1 1], [1 0 1]": {"r²SCAN": 12, "HSE06": 9, "PBEsol": 15}}}, "classical_rates_with_an_assumed_prefactor_of_1e13_per_s": {"at_400_°C": {"log10_of_hops_per_s": {"r²SCAN": 9.6, "HSE06": 8.7, "PBEsol": 11.2}, "factor_at_1_GPa_of_pressure": {"r²SCAN": 1.8, "HSE06": 1.7, "PBEsol": 1.7}, "range_of_the_methods_in_decades": 2.5}}}, "agreement_of_the_methods": "Each of the defect's volumes and slopes has 3 methods. Of the 8 that aren't close to zero, they agree on every sign, and their range is a median 14% of the largest size.", "series_in_r²SCAN": {"hydrostatic_pressure": {"volume_change_%": [-1.5, 0.0, 1.5], "pressure_GPa": [1.01, 0.0, -0.94], "lowest_form": {"change_in_formation_energy_meV": [265, 0, -257], "mean_distance_from_Sn_to_its_1_nearest_Zn_Å": [2.44, 2.446, 2.451]}, "saddle": {"change_in_formation_energy_meV": [230, 0, -223], "mean_distance_from_Sn_to_its_1_nearest_Zn_Å": [2.572, 2.577, 2.584]}, "barrier_eV": [0.413, 0.448, 0.482]}, "biaxial_strain_on_(0 0 1)_unless_another_is_named": {"strain_%": [-2.0, -1.0, 0.0, 1.0, 2.0], "stress_GPa": [-1.73, -0.84, 0.0, 0.78, 1.52], "volume_change_per_unit_strain": 0.83, "lowest_form": {"change_in_formation_energy_meV": [275, 141, 0, -146, -294], "mean_distance_from_Sn_to_its_1_nearest_Zn_Å": [2.44, 2.442, 2.446, 2.449, 2.452]}, "saddle": {"plane": ["(0 0 1)", "(0 0 1)", null, "(0 1 0)", "(0 1 0)"], "change_in_formation_energy_meV": [192, 95, 0, -141, -284], "mean_distance_from_Sn_to_its_1_nearest_Zn_Å": [2.569, 2.573, 2.577, 2.579, 2.581]}, "barrier_eV": [0.365, 0.402, 0.448, 0.453, 0.458]}, "uniaxial_stress_along_[1 1 0]_unless_another_is_named": {"strain_%": [-1.0, 0.0, 1.0], "stress_GPa": [-0.83, 0.0, 0.8], "volume_change_per_unit_strain": 0.42, "lowest_form": {"direction": ["[1 -1 0]", null, "[1 1 0]"], "change_in_formation_energy_meV": [52, 0, -93], "mean_distance_from_Sn_to_its_1_nearest_Zn_Å": [2.446, 2.446, 2.449]}, "saddle": {"direction": ["[1 1 0]", null, "[1 -1 0]"], "change_in_formation_energy_meV": [9, 0, -86], "mean_distance_from_Sn_to_its_1_nearest_Zn_Å": [2.576, 2.577, 2.581]}, "barrier_eV": [0.405, 0.448, 0.455]}}, "run_times": ["r²SCAN relaxation and search for lower states of the perfect supercell, in the DFT code (256 atoms): 343 s on 32 vCPUs (Intel Xeon).", "r²SCAN relaxation and search for lower states, in the DFT code (257 atoms): 705 s on 32 vCPUs (Intel Xeon 6975P-C).", "r²SCAN relaxations and searches for lower states under strain of the perfect supercell, in the DFT code, 5 runs (256 atoms): 743 to 1,732 s each on 32 vCPUs (AMD EPYC 9755, Intel Xeon 6975P-C).", "r²SCAN relaxations and searches for lower states under strain, in the DFT code (257 atoms): 4,733 s on 32 vCPUs (AMD EPYC 9755).", "r²SCAN saddle search and search for lower states, in the DFT code (257 atoms): 2,791 s on 32 vCPUs (AMD EPYC 9755).", "r²SCAN saddle searches and searches for lower states under strain, in the DFT code (257 atoms): 5,318 s on 32 vCPUs (Intel Xeon 6975P-C).", "HSE06 relaxation and search for lower states of the perfect supercell, in the DFT code (256 atoms): 89 s on one H100.", "HSE06 relaxation and search for lower states, in the DFT code (257 atoms): 98 s on one H100.", "HSE06 saddle search and search for lower states, in the DFT code (257 atoms): 120 s on one H100.", "PBEsol relaxation and search for lower states of the perfect supercell, in the DFT code (256 atoms): 365 s on 32 vCPUs (AMD EPYC 9755).", "PBEsol relaxation and search for lower states, in the DFT code (257 atoms): 522 s on 32 vCPUs (AMD EPYC 9755).", "PBEsol saddle search and search for lower states, in the DFT code (257 atoms): 614 s on 32 vCPUs (Intel Xeon 6975P-C)."]}